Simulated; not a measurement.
{"formula": "Cd4As2I3", "space_group": "Pa-3", "property": "an insulator's band gap by Slater's half-occupation idea, a semilocal stand-in for GW", "method": {"name": "the DFT-1/2 method, starting from the crystal as relaxed in r²SCAN+rVV10", "program": "VASP 6.6.1; Quantum ESPRESSO 7.5 for the free atoms' tabulated potentials", "run_in": "PBEsol-1/2", "in_general": "Ferreira, Marques and Teles's method (2008) adds to PBEsol the change in an atom's potential on losing half an electron, cut off to give the widest gap. It is self-consistent, without spin–orbit coupling. Against Tran and Blaha's measured gaps (2017), ours average 0.3 eV too wide for 32 semiconductors (at worst 1.0), and too narrow for five wide-gap oxides (0.5), seven wide-gap halides (1.0), and copper(I) oxide and halides (0.9). Quantum ESPRESSO's atomic code gives that change in the potential, and VASP the levels. Our own scripts trim the change, add it to the PAW data, choose the shells and radii, and find the band edges.", "caveats": ["Its base functional and its rule for d shells were kept here partly because the alternatives overshot measured gaps further, and this crystal may have been among those compared."]}, "structure": {"cell": {"a": 13.018}, "sites": [["Cd", "8c", 0.2174, 0.2174, 0.2174], ["Cd", "24d", 0.0003, 0.244, 0.5332], ["As", "8c", 0.1029, 0.1029, 0.1029], ["As", "8c", 0.4465, 0.4465, 0.4465], ["I", "24d", 0.0619, 0.7427, 0.6879]], "relaxed_in": "r²SCAN+rVV10", "starting_structure": "a measured one from the Crystallography Open Database"}, "values": {"band_gap_in_PBEsol-1/2_in_eV": 1.94, "excess_of_the_least_direct_gap_over_the_band_gap_in_PBEsol-1/2_in_eV": 0}, "notes_on_the_results": {"notes": ["Band gap in PBEsol-1/2, by VASP, on the structure that r²SCAN+rVV10 gave: 1.94 eV, direct, at Γ.", "In plain PBEsol, the valence top's projection on the atoms' orbitals is 54% As p, 18% I p and 17% Cd p. I 5p held at least a quarter of the top at a later stage, once another shell had been corrected. Half an electron was taken from I 5p. A quarter of an electron was taken from As 4p, since its atoms are bonded to corrected atoms and share the hole with them.", "The radii were scanned on a coarser k-mesh, where plain PBEsol gives a gap of 1.34 eV. Each shell was scanned with the other kept shells corrected. With As 4p's potential cut off at 2.10, 2.46 and 2.87 Å, the gap is 1.90, 1.93 and 1.89 eV, against 1.52 without it, so 2.44 Å was taken, at the peak of a curve through those. With I 5p's potential cut off at 1.65, 1.93 and 2.26 Å, the gap is 1.86, 1.93 and 1.85 eV, against 1.58 without it, so 1.92 Å was taken, at the peak of a curve through those.", "With the correction, the projection is 62% As p and 19% Cd p at the valence top, and 50% Cd s, 20% As s, 10% As p and 10% I s at the conduction bottom.", "Band gap in r²SCAN+rVV10 itself, by our DFT code in the ground state: 1.82 eV, indirect, from a point near k = (0.33, 0, 0) to Γ. Here k is in the reciprocal axes of the conventional cell."]}, "run_times": {"this_calculation": ["VASP, PBEsol-1/2 ground state and band-edge search, with the coarser runs that choose the correction (72 atoms, 4 k-points): 5.3 h on 60 vCPUs (AMD EPYC)."]}}